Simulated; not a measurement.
{"material": "YRhIn", "space_group": "P-62m (189)", "method": "Plane-wave PAW DFT in our DFT code, on a perfect, fully ordered crystal, which may really be disordered, or stable only at another pressure or temperature. The main method, r²SCAN, relaxed it at 0 K within its space group, and searched its primitive cell for a lower electronic or magnetic state. Its Fermi surface is in r²SCAN, PBEsol, LAK (the meta-GGA of Lebeda, Aschebrock and Kümmel), HSE06 and r²SCAN with spin–orbit coupling, all from that structure and any moments, with no further search. Spin–orbit coupling is left out unless it's named. The interpolated bands were cut into sheets at a row of energies, for a thermal mean at 295 K, and Chambers's formula was summed over the electrons' semiclassical orbits on them, without magnetic breakdown. Except in any section on phonons, the scattering isn't calculated. Every state is assumed to have either the same mean free path λ or the same relaxation time, whose size then cancels from the weak-field Hall coefficient. In r²SCAN, PBEsol, LAK, HSE06 and r²SCAN with spin–orbit coupling the sheets are the program's coarser ones, since the run with the usual ones failed. The Hall tensors for assumed scattering in r²SCAN, PBEsol, LAK, HSE06 and r²SCAN with spin–orbit coupling, at 295 K, and any bands' parts of them, come instead from further runs, in which our own code summed the weak-field limit of Chambers's formula over the sheets' triangles, with no orbits. Those sheets were cut at the usual accuracy.", "definitions": "The Hall tensor R is that of E = (R B) × J, and is negative for electrons. Its mean is a third of its trace. The Hall density is 1/|eR|, from that mean, and counts the carriers only for a single round pocket. ρλ is the resistivity times an equal path, and its mean is that of the mean conductivity. The Hall mobility is the size of the mean R over the mean resistivity, so in an anisotropic metal it mixes directions. It's left out where the anisotropy is extreme, or puts it above the mobility for every choice of axes. The ballistic conductance is per area of the named plane. x lies along a, y in the plane of a and b, and z at right angles to both.", "tests": "Our tests, as shares of a Hall tensor's largest component (or of 0.5e-10 m³/C, if that is more), for assumed scattering: in the main method, finer meshes and sheets moved about 4,000 metals' tensors at 0 K by a median 0.3%, about one in 100 by over 10%, and the worst by 56%. Our own sum over the triangles stands in for the orbits where the usual sheets failed, where ρλ differs over tenfold between directions, or where the tensors at 0 and 295 K lie very far apart. In PBEsol, VASP with BoltzTraP2 repeated 131 cells of up to 8 atoms within a median 2.5% for equal paths and 5% for equal times, though a tenth were over about 20% off, and the worst 73%. The finer settings moved the mean transverse magnetoresistance at 100 T nm by a median 0.3% of itself and up to 20%, where it's over 0.001%. HSE06's k-mesh is twice as coarse as the others', and neither it nor the phonons' meshes were tested.", "lab_check": "Our Hall coefficients missed their lab check, which was fixed beforehand for equal paths. In 15 nonmagnetic compounds at room temperature, two of them silicides and none an aluminide, the main method's differed from the measured ones by a median 59%, with one sign wrong, and 5 of 14 elements' signs were wrong too. For equal times the compounds' differed by 57%, with no sign wrong. With the phonons' own scattering they differed by 39%, with no sign wrong, in the 14 that gave a value. Most of the measurements are of films or were read off figures, and three doubtful ones were left out. Other studies of three of our worst misses, which we looked for only afterwards, differ from those used by up to tenfold and lie nearer to ours, so these figures may overstate our errors up to twofold.", "series": ["Crystals in P-62m with 3 In, 3 Y and 1+2 X in the primitive cell: Hall coefficients"], "doubts": ["Some of these results are doubtful; see the notes after them."], "with_the_phonons'_scattering": "Its phonons weren't calculated, so its stability is unchecked too.", "Hall_coefficient_at_295_K_for_assumed_scattering_1e-10_m3_C": {"r²SCAN": {"equal_mean_free_paths": {"field along a": -1.57, "field along c": -2.38, "mean": -1.84}, "equal_relaxation_times": {"field along a": -0.974, "field along c": -8.37, "mean": -3.44}}, "PBEsol": {"equal_mean_free_paths": {"field along a": -1.44, "field along c": -3.07, "mean": -1.98}, "equal_relaxation_times": {"field along a": -0.883, "field along c": -8.54, "mean": -3.44}}, "LAK": {"equal_mean_free_paths": {"field along a": -1.81, "field along c": -1.18, "mean": -1.6}, "equal_relaxation_times": {"field along a": -1.31, "field along c": -8.33, "mean": -3.65}}, "HSE06": {"equal_mean_free_paths": {"field along a": -1.6, "field along c": -1.99, "mean": -1.73}, "equal_relaxation_times": {"field along a": -0.892, "field along c": -7.8, "mean": -3.2}}, "r²SCAN with spin–orbit coupling": {"equal_mean_free_paths": {"field along a": -1.26, "field along c": -2.37, "mean": -1.63}, "equal_relaxation_times": {"field along a": -0.763, "field along c": -8.87, "mean": -3.46}}}, "its_mean_for_equal_paths": {"sign": "All 5 methods with a value have it negative, though they share that assumption.", "range_across_methods_1e-10_m3_C": 0.38, "as_percent_of_their_mean_size": 22.0}, "from_that_mean": {"r²SCAN": {"sign": "as of electrons", "Hall_density_1e22_per_cm3": 3.39, "Hall_density_per_atom": 0.717, "Hall_mobility_for_each_nm_of_path_cm2_V_s": 0.995}, "PBEsol": {"sign": "as of electrons", "Hall_density_1e22_per_cm3": 3.15, "Hall_density_per_atom": 0.665, "Hall_mobility_for_each_nm_of_path_cm2_V_s": 1.11}, "LAK": {"sign": "as of electrons", "Hall_density_1e22_per_cm3": 3.89, "Hall_density_per_atom": 0.823, "Hall_mobility_for_each_nm_of_path_cm2_V_s": 0.849}, "HSE06": {"sign": "as of electrons", "Hall_density_1e22_per_cm3": 3.61, "Hall_density_per_atom": 0.763, "Hall_mobility_for_each_nm_of_path_cm2_V_s": 0.916}, "r²SCAN with spin–orbit coupling": {"sign": "as of electrons", "Hall_density_1e22_per_cm3": 3.82, "Hall_density_per_atom": 0.808, "Hall_mobility_for_each_nm_of_path_cm2_V_s": 0.848}}, "by_band_in_r²SCAN_for_equal_paths": {"about": "The bands near the Fermi level, upwards in energy, but for those with next to no part. Two that a screw axis sticks together on a face of the zone count as one.", "bands": [{"percent_of_the_conductivity": 30.1, "part_of_the_mean_Hall_coefficient_1e-10_m3_C": 0.121}, {"percent_of_the_conductivity": 33.2, "part_of_the_mean_Hall_coefficient_1e-10_m3_C": -0.415}, {"percent_of_the_conductivity": 27.8, "part_of_the_mean_Hall_coefficient_1e-10_m3_C": 0.339}, {"percent_of_the_conductivity": 8.8, "part_of_the_mean_Hall_coefficient_1e-10_m3_C": -1.84}, {"percent_of_the_conductivity": 0.1, "part_of_the_mean_Hall_coefficient_1e-10_m3_C": -0.046}]}, "magnetoresistance": {"about": "The rise of the resistivity in a field, in % and to no finer than 0.001, for equal paths. It depends only on the field times the path. A mean is over fields and currents along x, y and z. These values have no lab check.", "transverse_mean": {"r²SCAN": {"100 T nm": 3.3, "1000 T nm": 58.0}, "PBEsol": {"100 T nm": 3.3, "1000 T nm": 60.0}, "LAK": {"100 T nm": 3.3, "1000 T nm": 55.0}, "HSE06": {"100 T nm": 3.2, "1000 T nm": 54.0}, "r²SCAN with spin–orbit coupling": {"100 T nm": 3.1, "1000 T nm": 55.0}}, "longitudinal_mean": {"r²SCAN": {"100 T nm": 2.1, "1000 T nm": 31.0}, "PBEsol": {"100 T nm": 2.0, "1000 T nm": 32.0}, "LAK": {"100 T nm": 2.0, "1000 T nm": 30.0}, "HSE06": {"100 T nm": 1.9, "1000 T nm": 29.0}, "r²SCAN with spin–orbit coupling": {"100 T nm": 1.8, "1000 T nm": 29.0}}, "in_r²SCAN_at_100_T_nm": {"field along x": {"current along x": 2.9, "current along y": 6.7, "current along z": 2.0}, "field along y": {"current along x": 6.6, "current along y": 2.9, "current along z": 2.0}, "field along z": {"current along x": 1.4, "current along y": 1.4, "current along z": 0.38}}}, "Fermi_surface": {"r²SCAN": {"rho_lambda_1e-16_ohm_m2": {"along a": 24.8, "along c": 12.3, "mean": 18.5}, "mean_speed_1e5_m_s": 4.25, "ballistic_conductance_1e15_S_m2": {"(0001)": 0.485, "(10-10)": 0.318, "(11-20)": 0.322, "(10-11)": 0.483}}, "PBEsol": {"rho_lambda_1e-16_ohm_m2": {"along a": 23.9, "along c": 11.9, "mean": 17.9}, "mean_speed_1e5_m_s": 3.98, "ballistic_conductance_1e15_S_m2": {"(0001)": 0.503, "(10-10)": 0.332, "(11-20)": 0.334, "(10-11)": 0.5}}, "LAK": {"rho_lambda_1e-16_ohm_m2": {"along a": 25.8, "along c": 12.3, "mean": 18.9}, "mean_speed_1e5_m_s": 4.34, "ballistic_conductance_1e15_S_m2": {"(0001)": 0.481, "(10-10)": 0.307, "(11-20)": 0.311, "(10-11)": 0.478}}, "HSE06": {"rho_lambda_1e-16_ohm_m2": {"along a": 24.0, "along c": 13.2, "mean": 18.9}, "mean_speed_1e5_m_s": 5.08, "ballistic_conductance_1e15_S_m2": {"(0001)": 0.454, "(10-10)": 0.322, "(11-20)": 0.327, "(10-11)": 0.462}}, "r²SCAN with spin–orbit coupling": {"rho_lambda_1e-16_ohm_m2": {"along a": 26.5, "along c": 12.5, "mean": 19.3}, "mean_speed_1e5_m_s": 4.14, "ballistic_conductance_1e15_S_m2": {"(0001)": 0.475, "(10-10)": 0.299, "(11-20)": 0.303, "(10-11)": 0.47}}}, "at_0_K": {"Hall_coefficient_1e-10_m3_C": {"r²SCAN": {"equal_mean_free_paths": {"field along a": -1.86, "field along c": -3.98, "mean": -2.57}, "equal_relaxation_times": {"field along a": -1.6, "field along c": -8.59, "mean": -3.93}}}, "largest_change_of_a_component_with_finer_meshes_and_sheets_in_r²SCAN": {"equal_mean_free_paths": {"1e-10_m3_C": 0.026, "percent_of_the_largest_component": 0.7}, "equal_relaxation_times": {"1e-10_m3_C": 0.028, "percent_of_the_largest_component": 0.3}}}, "copper_calculated_likewise": {"Hall_coefficient_at_295_K_1e-10_m3_C": {"with_the_phonons'_scattering": {"r²SCAN": -0.399, "PBEsol": -0.389, "RPBE": -0.477}, "equal_mean_free_paths": {"r²SCAN": -0.357, "PBEsol": -0.358, "LAK": -0.35, "HSE06": -0.375}, "equal_relaxation_times": {"r²SCAN": -0.452, "PBEsol": -0.453, "LAK": -0.444, "HSE06": -0.472}}, "transverse_magnetoresistance_at_100_T_nm_percent": {"r²SCAN": 0.027, "PBEsol": 0.027, "LAK": 0.027, "HSE06": 0.028}}, "structure_in_r²SCAN": {"conventional_cell": {"lengths_A": [7.4962, 7.4962, 3.9089], "angles_deg": [90.0, 90.0, 120.0]}, "primitive_vectors_A": [[7.4962, 0.0, 0.0], [-3.7481, 6.4919, 0.0], [0.0, 0.0, 3.9089]], "fractional_sites": [["Y", 0.4071, 0.0, 0.0], ["Y", 0.0, 0.4071, 0.0], ["Y", 0.5929, 0.5929, 0.0], ["Rh", 0.0, 0.0, 0.0], ["Rh", 0.3333, 0.6667, 0.5], ["Rh", 0.6667, 0.3333, 0.5], ["In", 0.7439, 0.0, 0.5], ["In", 0.0, 0.7439, 0.5], ["In", 0.2561, 0.2561, 0.5]]}, "notes_on_the_results": {"doubts": ["In r²SCAN its ρλ differs 2-fold between directions, so a polycrystal's Hall coefficient can lie far from this mean."]}, "run_times": ["r²SCAN relaxation of the crystal, with a search for lower electronic states, in our DFT code (9 atoms): 163 s on 32 vCPUs (AMD EPYC 9755).", "r²SCAN Fermi sheets at 295 K, with their orbits in a magnetic field, in our DFT code, in which at least one calculation stopped for want of memory: 61 s on 16 vCPUs (Intel Xeon).", "r²SCAN Fermi sheets at 295 K, with their orbits in a magnetic field, in our DFT code (9 atoms): 176 s on 16 vCPUs (Intel Xeon).", "r²SCAN Fermi sheets at 0 K, with their orbits in a magnetic field, in our DFT code, 2 runs (9 atoms): 38 to 53 s each on 16 vCPUs (AMD EPYC, Intel Xeon).", "PBEsol Fermi sheets at 295 K, with their orbits in a magnetic field, in our DFT code, in which at least one calculation stopped for want of memory: 155 s on 16 vCPUs (AMD EPYC 9755).", "PBEsol Fermi sheets at 295 K, with their orbits in a magnetic field, in our DFT code (9 atoms): 34 s on 16 vCPUs (AMD EPYC).", "LAK Fermi sheets at 295 K, with their orbits in a magnetic field, in our DFT code, in which at least one calculation stopped for want of memory: 107 s on 16 vCPUs (Intel Xeon).", "LAK Fermi sheets at 295 K, with their orbits in a magnetic field, in our DFT code (9 atoms): 54 s on 16 vCPUs (Intel Xeon).", "HSE06 Fermi sheets at 295 K, with their orbits in a magnetic field, in our DFT code, in which at least one calculation stopped for want of memory: 305 s on 16 vCPUs (Intel Xeon).", "HSE06 Fermi sheets at 295 K, with their orbits in a magnetic field, in our DFT code (9 atoms): 53 s on 16 vCPUs (AMD EPYC).", "r²SCAN with spin–orbit coupling Fermi sheets at 295 K, with their orbits in a magnetic field, in our DFT code, in which at least one calculation stopped for want of memory: 118 s on 16 vCPUs (AMD EPYC).", "r²SCAN with spin–orbit coupling Fermi sheets at 295 K, with their orbits in a magnetic field, in our DFT code (9 atoms): 175 s on 16 vCPUs (Intel Xeon).", "r²SCAN Fermi sheets at 295 K, for the sum over their triangles, in our DFT code (9 atoms): 609 s on 16 vCPUs (Intel Xeon).", "PBEsol Fermi sheets at 295 K, for the sum over their triangles, in our DFT code (9 atoms): 236 s on 16 vCPUs (AMD EPYC 9755).", "LAK Fermi sheets at 295 K, for the sum over their triangles, in our DFT code (9 atoms): 496 s on 16 vCPUs (Intel Xeon).", "HSE06 Fermi sheets at 295 K, for the sum over their triangles, in our DFT code (9 atoms): 934 s on 16 vCPUs (AMD EPYC 9755).", "r²SCAN with spin–orbit coupling Fermi sheets at 295 K, for the sum over their triangles, in our DFT code (9 atoms): 841 s on 16 vCPUs (AMD EPYC)."]}